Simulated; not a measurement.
{"formula": "ZnC2O4N4H6", "space_group": "Pc", "property": "Seebeck coefficient against doping and temperature", "of": {"carriers": "holes"}, "method": {"name": "Boltzmann equation at a constant relaxation time, on HSE06's bands with spin–orbit coupling, as our own script fitted them to its levels and r²SCAN's", "program": "The DFT code and BoltzTraP2 26.3.1", "known_error": "In our only tests with gaps over 1 eV in r²SCAN, on three oxides and TiCoSb, whose gaps reach 2.2 eV, it fell short of all 14 measured coefficients, typically by a third. Our checks add no k-points between the lines that a note describes, so a value can occasionally be off by several times what they show, above all where many bands cross near an edge, as in a supercell."}, "notes": ["Each mass is that of one parabolic band with as many holes and the same conductivity or Seebeck coefficient.", "The values without an axis are for grains of all orientations side by side. In so low a symmetry the axes are the conductivity's principal ones, which are found anew at each doping and temperature.", "While one sign of carrier conducts, the coefficient depends on how the relaxation time changes with energy, and not on its length. The second set of values has scattering in proportion to the density of states, which in doped crystals missed measurements by more, nearly always falling short, and sometimes had the wrong sign.", "Doping only moves the Fermi level in the static crystal's bands, which is crude at 10²¹ per cm³. Phonon drag and polarons are left out, and whether the crystal can be so doped or so heated isn't calculated.", "The remaining notes are on the crystal's structure and ground state.", "The gap in r²SCAN+rVV10 is typically 20 to 30% too narrow, by our tests."], "caution": "Some of these results are doubtful; see the notes after them.", "structure": {"cell": {"a": 6.518, "b": 5.007, "c": 8.949, "beta": 108.02}, "sites": [["Zn", "2a", -0.0094, 0.2176, 0.005], ["C", "2a", 0.1756, 0.1063, 0.325], ["C", "2a", 0.6937, 0.39, 0.7241], ["O", "2a", 0.0279, 0.0092, 0.2106], ["O", "2a", 0.236, 0.0008, 0.4616], ["O", "2a", 0.603, 0.4956, 0.0956], ["O", "2a", 0.8584, 0.4817, 0.8302], ["N", "2a", 0.1935, 0.4741, 0.1624], ["N", "2a", 0.2816, 0.3298, 0.3028], ["N", "2a", 0.6017, 0.1583, 0.7565], ["N", "2a", 0.713, 0.01, 0.8905], ["H", "2a", 0.1211, 0.3549, 0.6843], ["H", "2a", 0.3175, 0.4777, 0.6198], ["H", "2a", 0.3854, 0.4229, 0.398], ["H", "2a", 0.4932, 0.0611, 0.6664], ["H", "2a", 0.6165, 0.0125, 0.4599], ["H", "2a", 0.7542, 0.1749, 0.3588]], "relaxed_in": "r²SCAN+rVV10", "starting_structure": "a measured one from the Crystallography Open Database"}, "values": {"net_doping_per_cm3": [1e+18, 1e+19, 1e+20, 1e+21], "seebeck_coefficient_microvolt_per_K": {"300 K": [642, 445, 262, 132], "600 K": [764, 566, 370, 183], "900 K": [802, 603, 405, 208]}, "seebeck_coefficient_with_scattering_by_density_of_states_microvolt_per_K": {"300 K": [541, 343, null, 46], "600 K": [666, 468, 274, 112], "900 K": [735, 536, 340, 156]}, "seebeck_coefficient_by_axis_microvolt_per_K": {"best conducting": {"300 K": [666, 469, 289, 149], "600 K": [780, 581, 384, 192], "900 K": [807, 608, 410, 210]}, "second": {"300 K": [598, 400, 210, 65], "600 K": [714, 516, 321, 149], "900 K": [782, 584, 387, 202]}, "third": {"300 K": [618, 420, 236, 106], "600 K": [734, 536, 340, 157], "900 K": [784, 586, 388, 196]}}, "conductivity_over_relaxation_time_1e18_per_ohm_m_s": {"300 K": [0.014, 0.14, 1.3, 11], "600 K": [0.01, 0.1, 1.0, 9.1], "900 K": [0.0079, 0.079, 0.79, 7.3]}, "conductivity_over_relaxation_time_by_axis_1e18_per_ohm_m_s": {"best conducting": {"300 K": [0.026, 0.26, 2.6, 25], "600 K": [0.023, 0.23, 2.3, 22], "900 K": [0.019, 0.19, 1.9, 18]}, "second": {"300 K": [0.013, 0.13, 1.2, 5.9], "600 K": [0.0061, 0.061, 0.58, 4.3], "900 K": [0.004, 0.04, 0.4, 3.4]}, "third": {"300 K": [0.0027, 0.027, 0.25, 1.7], "600 K": [0.0015, 0.015, 0.15, 1.2], "900 K": [0.0011, 0.011, 0.11, 0.92]}}, "fermi_level_below_the_valence_band_top_eV": {"300 K": [-0.12, -0.06, 0.0, 0.09], "600 K": [-0.32, -0.21, -0.08, 0.05], "900 K": [-0.55, -0.37, -0.19, 0.0]}, "conductivity_mass_in_electron_masses": {"300 K": [2.0, 2.0, 2.1, 2.6], "600 K": [2.8, 2.8, 2.8, 3.1], "900 K": [3.5, 3.5, 3.6, 3.9]}, "seebeck_mass_in_electron_masses": {"300 K": [3.1, 3.2, 3.5, 5.1], "600 K": [4.1, 4.1, 4.1, 4.2], "900 K": [3.6, 3.6, 3.6, 3.4]}, "highest_power_factor_over_relaxation_time_1e10_W_per_m_K2_s": {"300 K": 19, "600 K": 31, "900 K": 32}, "doping_at_that_power_factor_per_cm3": {"300 K": 1e+21, "600 K": 1e+21, "900 K": 1e+21}, "seebeck_coefficient_at_that_power_factor_microvolt_per_K": {"300 K": 132, "600 K": 183, "900 K": 208}, "gap_of_these_bands_eV": 6.91}, "ground_state": {"method": "r²SCAN+rVV10", "program": "dft", "energy_above_hull_meV_per_atom": 122, "magnetic_order": "none"}, "notes_on_the_results": {"notes": ["The bands are r²SCAN's, corrected by a fit to HSE06's own levels at 48 k-points. Near the edges the fit misses a point that is left out of it by about 8 meV, on average.", "The bands have a gap of 6.91 eV, against a gap of 5.60 eV in r²SCAN with spin–orbit coupling.", "Within 0.3 eV of their top, the valence bands have maxima at the zone-boundary point k = (0.5, 0, 0) (one valley), at the zone-boundary point k = (0.5, 0.5, 0) (one valley, 0.07 eV lower) and at the zone-boundary point k = (0, 0, 0.5) (one valley, 0.09 eV lower). Here k is in the reciprocal axes of the conventional cell. Valleys with a barrier of under 15 meV between them count as one. Where two bands cross, the interpolation can make the crossing look like a valley.", "The sums count the calculated bands' states within 1.2 eV of the band edges, with BoltzTraP2's limit on the Fermi function's argument (fd._FD_XMAX) set to 60. For the second set, our script finds the mean squared velocity at each energy in bins of 0.005 meV, on up to eight randomly shifted k-meshes.", "BoltzTraP2 interpolated the bands from 703 k-points that symmetry leaves distinct, and misses further points near the edges by about 1 meV. The crystal's lattice planes lie up to 8.5 Å apart, so each k-point near a band edge was put on a line of 12 across the zone, at right angles to those planes. As a check, the sums were repeated with lines of half as many, and with a Fourier series that is smoother from one line to the next, each time with other random shifts. That changes the given tables of Seebeck coefficients and conductivities by 4% or less, with a coefficient's size taken as at least 86 μV/K and at most 500. Any that it changes by over 5%, or doesn't give, is null, as is an axis's coefficient wherever its conductivity is. So is any mass or power factor that rests on one, or itself changes by over 10%, or whose best doping isn't settled.", "The highest power factor is sought among the dopings of 10¹⁷ to 10²¹ per cm³ that give the coefficient the carriers' own sign, and leave the Fermi level within 0.5 eV of the gap. At 300, 600 and 900 K it is still rising at one of those limits.", "The remaining notes are on the crystal's structure and ground state.", "Its volume ends 6% smaller than in the measured structure from which it began. The calculation leaves out thermal and zero-point expansion."]}, "run_times": {"this_property": ["r²SCAN single point (34 atoms, 36 k-points): 21 s on 4 vCPUs (AMD EPYC).", "r²SCAN single point (34 atoms, 150 k-points): 13 s on 16 vCPUs (AMD EPYC).", "r²SCAN single point with band energies, 3 runs (34 atoms, 36 k-points): from 8 s (bands at 22 k-points) to 19 s (bands at 98 k-points) on 16 vCPUs (AMD EPYC), summing to 40 s.", "r²SCAN+SOC single point with band energies, 6 runs (34 atoms, 36 k-points): from 19 s (bands at 5 k-points) to 1.8 min (bands at 99 k-points) on 16 vCPUs, summing to 5.1 min.", "Gaussian-process model of a hybrid's correction to the bands, 4 runs: 1 to 3 s each on 4 vCPUs (AMD EPYC), summing to 8 s.", "HSE06+SOC single point with band energies, 3 runs (34 atoms, 12 k-points, light settings): from 2.0 min to 4.5 min (both of those: bands at 12 k-points) on 16 vCPUs, summing to 9.8 min.", "r²SCAN+SOC single point with band energies, 5 runs (34 atoms, 36 k-points): from 2.9 min to 4.1 min (both of those: bands at 102 k-points) on 16 vCPUs (Intel Xeon), summing to 17 min.", "BoltzTraP2, band interpolation and Boltzmann transport, 3 runs (34 atoms, 30 bands): from 40 s to 44 s (both of those: 703 irreducible k-points) on 4 vCPUs (AMD EPYC), summing to 2.1 min.", "BoltzTraP2, band interpolation and search for valleys (34 atoms, 30 bands, 202 irreducible k-points): 5 s on 4 vCPUs (AMD EPYC).", "Together these used 8.9 vCPU-hours."]}}